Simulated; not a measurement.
{"material": "amorphous SiO₂/largely crystalline HfO₂ with an oxide layer of 50% Ca and 50% Sm", "family": "dipole layers between amorphous silica and largely crystalline hafnia", "design": {"dopant": "Sm", "codopant": "Ca", "share": 50}, "added_cations_1e14_per_cm2": {"Ca": 3.63, "Sm": 3.63}, "method": "Learned potentials made this structure. NEP89 quenched the two films, and PET-MAD relaxed them, and then, with every mass set to 25 u, melted the middle of the stack at 5000 K, held it at 3200 K for 4.5 ps, cooled it to 1400 K in 9 ps and then to 100 K, and relaxed it. r²SCAN in our DFT code at 500 eV (PAW, Γ point, dipole correction) then relaxed it for up to 12 steps, towards 0.12 eV/Å. Atoms tagged 0 stayed where the potentials put them, and those tagged 2 moved as one body. The undoped stacks' and crystalline oxides' values were calculated beforehand in our DFT code, with the same PAW files. A threshold shift is the vacuum step of a blank, which is the same stack with a layer of HfO₂, less this stack's. The learned potential is poor for open 4f shells, so it melted Y in place of Sm, and only the DFT relaxation tells the two apart. There Sm is trivalent, with its 4f electrons held in the core, so their levels are left out of the gap.", "check_against_measurements": "This method missed its check: for six elements, differences between mean shifts were 0.32 V off, where 0.25 was allowed and predicting no change gives 0.44. That supports a large change's direction, and not its size. The other quantities are unchecked. No measured shift was compared for Ca. No measured shift was compared for Sm.", "limits": "There is no silicon channel, gate metal or fixed charge, and the layer was put at the interface by hand. The potentials have no explicit long-range electrostatics. PET-MAD's energies favour large dipoles more than r²SCAN's do, so it probably exaggerates differences between layers. The slab's free faces can set its gap. The melt's height is fixed by an assumed volume for each oxide, which the added thickness mostly repeats.", "note": "This is one small glass. Its step scatters from glass to glass by 0.6 to 1.2 V, depending on the layer, so only the mean of many is a prediction. A state's shares are as our DFT code divides it among the atoms, and another division would give other shares.", "caution": "Some of these results are doubtful; see the notes after them.", "zero_of_the_shifts": "The blank only adds HfO₂ to HfO₂, which should shift nothing, yet its vacuum step lies 0.26 ± 0.05 V from that of the stack with no layer, for an unknown cause. So the zero of these shifts is unsure by about that much, and those from the blank were mostly more negative than the measured ones.", "threshold_shift_of_all_cells_V": {"mean": -0.645, "standard_error": 0.078, "cells": 128, "mean_from_the_stack_with_no_layer": -0.38}, "r2SCAN": {"vacuum_step_hafnia_less_silica_eV": 0.902, "slab_gap_eV": 3.414, "highest_filled_state_shares": {"O": 0.95, "Si": 0.0, "Hf": 0.05, "Sm": 0.0, "Ca": 0.0}, "lowest_empty_state_shares": {"O": 0.7, "Si": 0.26, "Hf": 0.0, "Sm": 0.01, "Ca": 0.02}, "threshold_shift_V": -2.742, "largest_force_left_eV_per_angstrom": 0.112, "dopants": {"Ca": {"effective_coordination_number": 4.27, "oxygen_bond_angstrom": 2.286, "share_of_its_oxygens_on_Si": 0.56, "share_of_its_oxygens_on_Hf": 0.44}, "Sm": {"effective_coordination_number": 4.55, "oxygen_bond_angstrom": 2.267, "share_of_its_oxygens_on_Si": 0.69, "share_of_its_oxygens_on_Hf": 0.31}}, "Si_O_Si_bridges": 41, "oxygens_on_one_Si": 14, "O_O_bonds": 0}, "structure_from_the_learned_potentials": {"cell_angstrom": [10.5, 10.5, 29.0], "elements": "O Si O Si O O Si Si O Si O Si O O O O Si O O O O Si Si O O O Si O O O O O Si O O O O Si O O O O Si O O Si Si Si O O O Si O O Si O O O O O O Si Si O O O O O Si Si Si Si O Hf O O Hf O O O Hf Hf O O O Hf O Hf O Hf O O Hf O O O O Hf O O O O O Hf Hf O O Hf Hf O O Hf Hf O Hf O O Hf O O O O O O O O Hf O Hf O Hf O O O O O O Hf O O O Hf Hf Hf Sm Ca Ca Ca Ca O O O O O Sm O O Sm O O O Sm", "tags": "001110000111110001010111100110010101011101101011111100110110000000000011112222222112121111212222121111112121222222222121111222211122121211112111111111111111111111", "positions_angstrom": [[10.264, 2.8, 5.355], [2.263, 7.018, 6.899], [8.999, 9.115, 12.977], [5.612, 4.854, 10.985], [4.118, 8.801, 10.042], [3.798, 2.827, 8.144], [10.419, 5.594, 7.394], [8.931, 3.667, 5.863], [3.517, 6.931, 5.896], [7.976, 8.077, 13.71], [4.78, 3.549, 10.49], [3.872, 2.452, 9.707], [9.512, 4.534, 12.046], [4.461, 0.968, 9.969], [2.628, 7.058, 8.479], [5.298, 7.05, 7.72], [6.586, 6.3, 8.312], [0.531, 2.555, 12.013], [7.691, 7.498, 8.377], [8.794, 6.471, 10.479], [1.378, 5.684, 6.716], [9.509, 2.961, 11.596], [2.663, 0.669, 13.928], [8.507, 2.048, 12.438], [0.426, 0.382, 10.732], [4.754, 1.205, 6.203], [3.985, 2.627, 6.54], [6.287, 9.836, 10.849], [9.232, 2.616, 9.959], [5.816, 10.239, 8.173], [1.142, 0.468, 5.985], [8.61, 7.884, 15.171], [9.658, 3.0, 8.425], [2.556, 0.743, 12.254], [2.437, 2.69, 5.991], [4.179, 0.023, 14.045], [10.167, 6.987, 8.171], [8.323, 5.593, 11.765], [3.542, 7.638, 13.314], [1.535, 10.119, 14.398], [7.506, 3.908, 5.077], [1.54, 8.487, 10.463], [5.21, 10.062, 9.687], [3.308, 9.922, 7.295], [7.106, 4.529, 11.533], [5.055, 7.336, 6.133], [0.533, 9.549, 9.834], [9.053, 7.456, 9.244], [6.001, 5.826, 9.74], [4.898, 5.582, 12.23], [9.497, 8.944, 9.785], [3.4, 6.187, 12.598], [1.452, 8.335, 6.391], [1.031, 9.946, 8.391], [2.86, 7.684, 9.951], [2.338, 2.351, 10.205], [5.306, 8.948, 5.909], [2.959, 6.489, 11.012], [7.943, 6.609, 12.946], [5.923, 6.235, 5.267], [10.247, 4.506, 8.577], [1.723, 9.815, 6.97], [6.281, 4.722, 5.838], [6.855, 5.044, 7.328], [4.933, 3.802, 5.91], [8.547, 2.899, 7.246], [9.44, 5.187, 6.173], [0.447, 2.175, 7.84], [0.943, 2.064, 6.27], [4.836, 10.209, 6.867], [1.515, 1.51, 11.31], [5.814, 3.301, 16.393], [2.462, 5.349, 18.263], [0.698, 9.223, 18.465], [0.667, 6.395, 23.859], [0.662, 8.837, 23.921], [9.416, 2.449, 23.498], [2.413, 6.444, 21.901], [4.162, 6.394, 23.858], [2.414, 1.197, 21.917], [2.413, 7.69, 23.49], [4.081, 4.093, 18.594], [2.366, 0.024, 18.291], [9.413, 9.169, 22.108], [4.18, 7.772, 20.007], [5.916, 2.449, 23.499], [6.152, 0.118, 18.099], [5.902, 1.386, 19.716], [5.863, 2.139, 15.284], [2.431, 6.692, 19.762], [5.91, 6.448, 21.9], [9.267, 7.979, 18.242], [0.666, 5.032, 22.383], [2.414, 3.915, 22.101], [7.665, 8.837, 23.923], [0.664, 3.594, 23.917], [7.643, 0.053, 20.279], [9.414, 7.693, 23.491], [7.593, 2.549, 19.89], [7.69, 7.818, 20.223], [5.904, 5.227, 18.443], [4.264, 0.028, 20.161], [4.104, 5.277, 20.276], [9.408, 6.661, 19.836], [4.164, 10.284, 22.399], [0.673, 7.81, 19.934], [9.417, 6.445, 21.904], [0.658, 4.035, 18.399], [7.665, 10.285, 22.401], [5.916, 3.92, 22.104], [7.665, 1.152, 23.876], [2.414, 2.447, 23.499], [0.664, 10.284, 22.4], [9.418, 3.915, 22.099], [7.667, 5.031, 22.38], [0.667, 1.15, 23.875], [4.162, 8.835, 23.919], [9.456, 1.439, 19.726], [4.165, 1.149, 23.874], [9.437, 10.495, 18.281], [2.399, 2.856, 18.098], [5.798, 2.745, 17.968], [0.637, 5.274, 20.169], [5.915, 9.173, 22.111], [7.668, 3.594, 23.914], [5.915, 1.201, 21.917], [5.913, 7.691, 23.49], [2.507, 8.029, 18.152], [7.713, 9.223, 18.757], [0.65, 0.046, 20.24], [4.164, 5.031, 22.382], [2.413, 9.17, 22.108], [7.722, 5.275, 20.247], [9.415, 1.196, 21.918], [9.326, 5.362, 18.258], [7.662, 6.397, 23.854], [0.68, 2.551, 19.935], [2.382, 1.43, 19.718], [8.159, 0.465, 15.352], [4.378, 9.3, 16.495], [4.163, 3.592, 23.915], [7.712, 4.061, 18.517], [4.182, 9.215, 18.483], [5.931, 6.69, 19.816], [5.978, 10.474, 15.668], [8.091, 2.534, 14.716], [8.383, 0.026, 11.424], [2.648, 8.436, 15.559], [9.854, 6.565, 16.452], [2.561, 5.225, 13.534], [4.181, 2.548, 19.937], [9.416, 2.847, 18.177], [4.429, 4.16, 16.378], [7.286, 4.02, 16.357], [2.445, 4.012, 15.358], [6.494, 8.773, 13.796], [0.634, 4.559, 16.37], [9.905, 9.767, 15.054], [6.043, 8.104, 18.324], [2.472, 2.091, 14.58], [0.563, 8.608, 16.47], [4.818, 9.156, 12.55]]}, "structure_after_r2SCAN": {"cell_angstrom": [10.5, 10.5, 29.0], "elements": "O Si O Si O O Si Si O Si O Si O O O O Si O O O O Si Si O O O Si O O O O O Si O O O O Si O O O O Si O O Si Si Si O O O Si O O Si O O O O O O Si Si O O O O O Si Si Si Si O Hf O O Hf O O O Hf Hf O O O Hf O Hf O Hf O O Hf O O O O Hf O O O O O Hf Hf O O Hf Hf O O Hf Hf O Hf O O Hf O O O O O O O O Hf O Hf O Hf O O O O O O Hf O O O Hf Hf Hf Sm Ca Ca Ca Ca O O O O O Sm O O Sm O O O Sm", "tags": "001110000111110001010111100110010101011101101011111100110110000000000011112222222112121111212222121111112121222222222121111222211122121211112111111111111111111111", "positions_angstrom": [[10.264, 2.8, 5.355], [2.263, 7.018, 6.899], [9.432, 8.799, 12.89], [5.762, 4.732, 10.914], [4.152, 8.782, 9.99], [3.798, 2.827, 8.144], [10.419, 5.594, 7.394], [8.931, 3.667, 5.863], [3.517, 6.931, 5.896], [8.298, 7.907, 13.64], [4.914, 3.462, 10.406], [3.926, 2.401, 9.694], [9.667, 4.472, 11.971], [4.499, 0.924, 9.96], [2.628, 7.058, 8.479], [5.298, 7.05, 7.72], [6.586, 6.3, 8.312], [0.642, 2.495, 12.041], [7.691, 7.498, 8.377], [8.855, 6.44, 10.44], [1.378, 5.684, 6.716], [9.626, 2.883, 11.578], [2.928, 0.408, 13.866], [8.65, 1.984, 12.45], [0.521, 0.346, 10.76], [4.754, 1.205, 6.203], [3.985, 2.627, 6.54], [6.374, 9.758, 10.787], [9.305, 2.576, 9.949], [5.816, 10.239, 8.173], [1.142, 0.468, 5.985], [8.828, 7.7, 15.133], [9.658, 3.0, 8.425], [2.69, 0.68, 12.226], [2.437, 2.69, 5.991], [4.533, 0.052, 13.881], [10.167, 6.987, 8.171], [8.455, 5.492, 11.694], [3.844, 7.277, 13.475], [2.065, 9.6, 14.21], [7.506, 3.908, 5.077], [1.566, 8.432, 10.444], [5.255, 10.03, 9.69], [3.308, 9.922, 7.295], [7.282, 4.414, 11.35], [5.055, 7.336, 6.133], [0.56, 9.525, 9.851], [9.061, 7.472, 9.243], [6.026, 5.819, 9.734], [5.075, 5.394, 12.189], [9.518, 8.944, 9.795], [3.58, 5.964, 12.579], [1.452, 8.335, 6.391], [1.031, 9.946, 8.391], [2.91, 7.666, 9.955], [2.405, 2.332, 10.219], [5.306, 8.948, 5.909], [3.149, 6.522, 11.047], [8.049, 6.448, 12.91], [5.923, 6.235, 5.267], [10.247, 4.506, 8.577], [1.723, 9.815, 6.97], [6.281, 4.722, 5.838], [6.855, 5.044, 7.328], [4.933, 3.802, 5.91], [8.547, 2.899, 7.246], [9.44, 5.187, 6.173], [0.447, 2.175, 7.84], [0.943, 2.064, 6.27], [4.836, 10.209, 6.867], [1.623, 1.454, 11.333], [6.298, 3.156, 16.191], [2.873, 5.006, 18.009], [1.122, 8.85, 18.321], [1.095, 6.027, 23.667], [1.09, 8.468, 23.728], [9.844, 2.08, 23.306], [2.841, 6.076, 21.708], [4.59, 6.025, 23.665], [2.842, 0.828, 21.724], [2.841, 7.322, 23.297], [4.502, 3.756, 18.388], [2.773, -0.324, 18.094], [9.841, 8.801, 21.915], [4.607, 7.431, 19.82], [6.344, 2.08, 23.306], [6.572, -0.216, 17.942], [6.326, 1.045, 19.554], [6.414, 2.082, 15.011], [2.865, 6.323, 19.57], [6.338, 6.08, 21.707], [9.678, 7.619, 18.093], [1.094, 4.663, 22.19], [2.842, 3.546, 21.909], [8.092, 8.468, 23.73], [1.092, 3.225, 23.724], [8.096, -0.302, 20.074], [9.842, 7.324, 23.298], [8.007, 2.195, 19.72], [8.098, 7.477, 20.046], [6.326, 4.876, 18.3], [4.681, -0.316, 19.96], [4.497, 4.923, 20.067], [9.831, 6.317, 19.677], [4.592, 9.915, 22.206], [1.11, 7.445, 19.768], [9.844, 6.076, 21.711], [1.043, 3.683, 18.249], [8.093, 9.916, 22.208], [6.343, 3.551, 21.911], [8.093, 0.783, 23.683], [2.842, 2.078, 23.306], [1.092, 9.915, 22.207], [9.846, 3.546, 21.907], [8.095, 4.662, 22.188], [1.095, 0.781, 23.683], [4.59, 8.467, 23.726], [9.867, 1.057, 19.522], [4.593, 0.781, 23.682], [9.869, 10.135, 18.032], [2.807, 2.521, 17.883], [6.266, 2.425, 17.699], [1.085, 4.913, 19.977], [6.343, 8.805, 21.919], [8.095, 3.225, 23.721], [6.342, 0.832, 21.724], [6.341, 7.323, 23.297], [2.946, 7.687, 17.977], [8.127, 8.854, 18.571], [1.058, -0.316, 20.032], [4.592, 4.662, 22.189], [2.841, 8.801, 21.915], [8.146, 4.932, 20.073], [9.843, 0.827, 21.725], [9.754, 5.004, 18.128], [8.09, 6.028, 23.661], [1.088, 2.184, 19.726], [2.806, 1.076, 19.516], [8.615, 0.309, 15.146], [4.78, 9.009, 16.296], [4.591, 3.224, 23.722], [8.134, 3.725, 18.385], [4.626, 8.875, 18.294], [6.348, 6.354, 19.643], [6.394, 10.378, 15.546], [8.74, 2.415, 14.776], [8.348, -0.128, 11.777], [3.035, 7.961, 15.579], [10.088, 6.214, 16.287], [2.706, 4.904, 13.344], [4.617, 2.198, 19.699], [9.809, 2.476, 17.974], [4.877, 3.944, 16.206], [7.758, 3.906, 16.235], [2.768, 3.716, 15.288], [6.912, 8.796, 13.562], [0.878, 4.222, 16.207], [10.38, 9.517, 14.995], [6.464, 7.749, 18.121], [2.434, 1.681, 14.665], [0.944, 8.15, 16.343], [4.978, 8.909, 12.542]]}, "notes_on_the_results": {"known_limit": "Where our DFT code holds a lanthanide's 4f shell in the core, it uses pslibrary's PAW files with an added f projector. That projector was set by agreement with VASP, so a repeat in VASP isn't wholly independent. "}, "run_times": ["melt and quench of 2 cells with the learned potential PET-MAD, 64 runs (162 atoms): 2,143 to 5,808 s each on 4 vCPUs (AMD EPYC, Intel Xeon).", "r²SCAN relaxation in our DFT code, 128 runs (162 atoms): 126 to 911 s each on 16 vCPUs (AMD EPYC, Intel Xeon).", "HSE06 single point in our DFT code, 4 runs (162 atoms): 661 to 1,191 s each on 16 vCPUs (AMD EPYC, Intel Xeon)."]}